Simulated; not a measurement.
{"property": "XPS core-level shifts at a defect", "host": "germanium", "formula": "Ge", "space_group": "Fd-3m", "defect": "C on a site of Ge next to Si on a site of Ge", "symbol": "C_Ge–Si_Ge(0)", "charge": 0, "series": ["Core-level shifts of Si in germanium", "Core-level shifts of C in germanium", "Core-level shifts of the host's atoms around a guest on a site of Ge next to Si on a site of Ge in germanium"], "method": "Every value is calculated by DFT, and not measured, in the plane-wave PAW program VASP 6.6.1. The cell has 216 sites, on the measured lattice (at 298 K, doi:10.1107/S0021889875010965), with one mean-value k-point, a cutoff of 410 eV, a finer grid for the density than usual and the PAW files C, Ge_GW and Si_GW. The Ge that gets a hole has Ge_d_GW instead, whose d shell is in the valence, both with the hole and without, but not in the relaxation or the table of atoms. The start is the lowest state of this charge in an earlier search of many sites, shapes and spins, in r²SCAN and HSE06. Its relaxation is in the meta-GGA r²SCAN, as a closed shell. That state's bonds, charges and core levels are used to choose at most three atoms, within 5.5 Å of the defect. On that structure, r²SCAN, the screened hybrid HSE06 and the GGA PBEsol give each one's binding energy as the difference of two total energies (ΔSCF), without and with a whole core hole. Its electron leaves the cell, the valence electrons relax, and the atoms and the other core electrons are held. The hole has no spin, and there is no spin–orbit coupling. Such an energy holds a constant of the PAW file, so only its shift is given, from a reference in the same supercell. Our own code aligns each cell with the perfect one by its far atoms' core levels, and takes out the potential of a charged defect's images, as Kumagai and Oba's point charges (Phys. Rev. B 89, 195205) in the crystal's calculated static permittivity. Bader charges are from critic2, with the smooth valence density summed in the whole density's basins, so they can differ from all-electron ones. The warm-ups start from neutral atoms' density, which in a charged cell draws a harmless warning from VASP's mixer (BRMIX).", "definitions": "A positive shift is to a higher binding energy. It's that between two peaks of one sample, with one Fermi level, in the limit of few defects. A defect that moves the Fermi level also moves all the peaks together, which isn't counted. A charged defect's own potential is counted, with no screening by free carriers or by a nearby defect of the other sign. The initial-state part is from the Kohn–Sham core level in the ground state, and the screening part is the rest, which is negative where the electrons screen the hole better than at the reference. The final state is the one that an SCF with a closed shell reached, and there are no satellites, widths or intensities. Few atoms lie beside a dilute defect, so a shift doesn't show that its peak could be seen. A small v is a vacancy.", "lab_check": "This method missed its lab check, whose mark was a mean miss of 25%. On 36 shifts of a host's atom with one or two known bonds changed, r²SCAN's mean miss was 0.63 eV, or 56% of the measured shifts' mean size (59% in HSE06 and 52% in PBEsol). Of the 34 that were measured at 0.3 eV or more, it gave 33 the right sign and 1 almost no shift, but it gave the smaller shift of Si–H in silicon the wrong sign. All are lines of O, C, Si, Ge or As, so no metal's line was checked, and none was measured at a lone defect in a bulk crystal. They are of the same bond at a surface, at an interface or in a film, where its strain, screening and charge differ. Our shift was too large in 13 of the 14 where our defect was charged (mostly O–H), and too small in 15 of the 22 where it was neutral. On 6 shifts between two forms of a guest, mostly in heavily doped or implanted samples, r²SCAN's mean miss was 2.55 eV (89%), with every sign right. Most of that miss is from two shifts in SiO₂ between forms of opposite charge, which it made about 2.5 times too large.", "known_error": "In our tests in r²SCAN, a cell about twice as large moved 35 shifts at 16 charged defects by a mean 0.02 eV (1.5% of their mean size) and at most 0.08, and 12 shifts at 6 neutral ones by a mean 0.04 eV (6%) and at most 0.15, at a deep defect in silicon. A cutoff of 600 eV with harder PAW files for the light elements moved 20 shifts by a mean 0.01 eV (0.7%). Like atoms' core levels in the perfect cells differ by up to 0.04 eV, and mostly by under 0.01, so a shift of under 0.1 eV means little. Searching 61 defects again, with three times the random moves, found a lower state at 7 of their 183 stable charges (4%).", "notes": ["With one k-point, atoms that should be alike beside a deep defect in silicon can differ in their places and shifts, and the most shifted of them is the one given. This host's narrow gap probably gives it the same error.", "In our tests on a few gas molecules, the frozen core of this PAW file for Si made Si 2p shifts about 10% larger than all-electron ΔSCF's in PySCF with bonds to F or Cl, and about 20% with bonds to O."], "lines": [{"line": "Si 2p", "atom": "Si1", "which": "the defect's own Si", "neighbours_in_r²SCAN": "1 C at 1.98 Å and 3 Ge at 2.46 Å", "Bader_charge_in_r²SCAN_e": 0.89, "against": "the line of Si_Ge(0) in the same crystal", "shift_eV": {"r²SCAN": 0.51, "HSE06": 0.53, "PBEsol": 0.46}, "agreement_between_methods": "The three methods agree on the sign. They span 0.07 eV, or 14% of their mean size.", "parts_in_r²SCAN_eV": {"initial_state": 0.47, "screening": 0.04}, "alignment_and_images_included_in_r²SCAN_eV": -0.03, "reference_sites_in_r²SCAN": [{"neighbours": "4 Ge at 2.41 Å", "Bader_charge_e": 0.35}]}, {"line": "C 1s", "atom": "C2", "which": "the defect's own C", "neighbours_in_r²SCAN": "1 Si at 1.98 Å and 3 Ge at 2.12 Å", "Bader_charge_in_r²SCAN_e": -1.48, "against": "the line of C_Ge(0) in the same crystal", "shift_eV": {"r²SCAN": -0.01, "HSE06": -0.01}, "no_value": {"PBEsol": "With the core hole, holes spilt into the valence band."}, "agreement_between_methods": "The two methods agree that it's within 0.1 eV of zero. They span 0.00 eV.", "parts_in_r²SCAN_eV": {"initial_state": -0.08, "screening": 0.07}, "alignment_and_images_included_in_r²SCAN_eV": 0.0, "reference_sites_in_r²SCAN": [{"neighbours": "4 Ge at 2.10 Å", "Bader_charge_e": -1.15}]}, {"line": "Ge 2p", "atom": "Ge3", "which": "the Ge whose bonds the defect changes most, or one of several such, which is on or near a site of its own, 2.1 Å from the nearest part of the defect", "neighbours_in_r²SCAN": "1 C at 2.12 Å and 3 Ge at 2.50 to 2.51 Å", "Bader_charge_in_r²SCAN_e": 0.32, "against": "the line of Ge in the perfect crystal", "note": "With the hole the lowest empty level lies only 0.20 eV in PBEsol above the highest filled one, at this k-point. So some charge may have fallen towards that hole, or another final state may lie close by, and this shift is less sure.", "shift_eV": {"r²SCAN": 0.37, "HSE06": 0.39, "PBEsol": 0.33}, "agreement_between_methods": "The three methods agree on the sign. They span 0.06 eV, or 17% of their mean size.", "parts_in_r²SCAN_eV": {"initial_state": 0.3, "screening": 0.07}, "alignment_and_images_included_in_r²SCAN_eV": -0.02, "reference_sites_in_r²SCAN": [{"neighbours": "4 Ge at 2.45 Å", "Bader_charge_e": 0.0}]}], "structure_in_r²SCAN": {"shape": "One Si lies 0.40 Å from a 4-fold site of Ge, with 1 C at 1.98 Å and 3 Ge at 2.46 Å. One C lies on a 4-fold site of Ge, with 1 Si at 1.98 Å and 3 Ge at 2.12 Å. Those two atoms are 1.98 Å apart.", "largest_force_eV_per_Å": 0.03, "triplet_above_the_closed_shell_at_this_structure_and_k_point_eV": 0.64, "references": {"C_Ge(0)": "One C lies on a 4-fold site of Ge, with 4 Ge at 2.10 Å.", "Si_Ge(0)": "One Si lies on a 4-fold site of Ge, with 4 Ge at 2.41 Å."}, "primitive_cell_Å": ["0.0000 2.8289 -2.8289", "-2.8285 -2.8288 0.0000", "0.0000 2.8289 2.8289"], "supercell_matrix": [[3, 6, 3], [3, 0, 3], [3, 0, -3]], "nearest_image_Å": 17}, "run_times": ["r²SCAN relaxation in VASP, with core levels and a triplet's single point, 3 runs (216 atoms): 640 to 1,366 s each on 16 vCPUs (AMD EPYC).", "r²SCAN relaxation of the perfect cell in VASP, with core levels (216 atoms): 403 s on 16 vCPUs (AMD EPYC).", "r²SCAN single point in VASP, and its Bader charges in critic2, 4 runs (216 atoms): 817 to 1,284 s each on 16 vCPUs (AMD EPYC).", "r²SCAN single points without a core hole and with each, in VASP, from a semilocal warm-up, 5 runs (216 atoms): 1,075 to 3,540 s each on 16 vCPUs (AMD EPYC, Intel Xeon).", "HSE06 single point without a core hole, in VASP, from a semilocal warm-up, 6 runs (216 atoms): 1,335 to 3,136 s each on 16 vCPUs (AMD EPYC, Intel Xeon).", "HSE06 single point with a core hole, in VASP, from a semilocal warm-up, 6 runs (216 atoms): 1,423 to 2,713 s each on 16 vCPUs (AMD EPYC, Intel Xeon).", "PBEsol single points without a core hole and with each, in VASP, from a semilocal warm-up, 5 runs (216 atoms): 281 to 890 s each on 16 vCPUs (AMD EPYC, Intel Xeon).", "PBEsol single point without a core hole, in VASP, from a semilocal warm-up (216 atoms): 180 s on 16 vCPUs (AMD EPYC)."]}